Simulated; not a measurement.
{"material": "Fm-3m Pt(111) on I4/mmm In(110)", "family": "joints between two conductors", "design": {"substrate": "In", "film": "Pt", "fit": 1}, "method": "One abrupt interface between two stoichiometric slabs in vacuum, at 0 K, with the film strained to the substrate. Indices are on the axes of each space group's standard setting. Each crystal was relaxed beforehand in r²SCAN+rVV10 in VASP. The learned potential PET-MAD ranked its faces and endings, and with D3 chose the arrangement, and but for magnetic metals and some other magnets set the film's thinning and inner displacements and each slab's far face, which DFT holds as they are. r²SCAN+rVV10 in our DFT code (PAW, 480 eV, dipole correction) relaxed up to 6 Å on each side of the interface, and the same atoms of each slab alone, for up to three pairs of endings. The values are those of the pair with the highest work of separation less the cost of its two cuts, which is the potential's less what the bare slabs gain in DFT.", "check_against_measurements": {"summary": "The works were compared with published values for 30 pairs. The 6 pairs of solid elements, whose values rest on estimated surface energies, were 0.27 J/m² off (root mean square), but the 24 of a metal on a carbide, nitride or boride, mostly measured as liquid drops and then raised by 28% (the median by which the solid metals' calculated surface energies exceed their liquids' measured surface tensions), were 1.3 J/m² too high on average, and their differences hardly beat predicting none (1.15 against 1.26 J/m²). The work functions of 41 faces, nearly all of elements, were 0.31 eV off, and 0.11 eV too low on average. Works between other compounds, and the distance, are unchecked. About a fifth of the library was added after this comparison: most of its magnets, ordered alloys and semimetals, every crystal of over 24 atoms, and those with Pr, Nd or a noble gas.", "properties": {"work of separation": {"bar": "missed, with an error in a change of 1.18 J/m², against a bar of 0.45 and 1.44 for predicting no change", "least_change_taken_as_resolved": "1.45 J/m²"}, "contact potential": {"bar": "missed, with an error in a change of 0.41 eV, against a bar of 0.30 and 0.82 for predicting no change", "least_change_taken_as_resolved": "0.45 eV"}}}, "warnings": ["Nothing tests how far the two crystals would react in time, or whether this interface could be grown. Other faces, endings or oxygen contents can give very different values."], "caution": "Some of these results are doubtful; see the notes after them.", "substrate": {"formula": "In", "space_group": "I4/mmm", "face": "(110)", "cells_in_the_ending": 1, "outer_planes_before_relaxing": "In, In at 2.3 Å", "bare_work_function_eV": 4.14}, "film": {"formula": "Pt", "space_group": "Fm-3m", "face": "(111)", "cells_in_the_ending": 1, "outer_planes_before_relaxing": "Pt, Pt at 2.3 Å", "note": "The lattice lengths are the unstrained crystal's, and the bare levels the strained film's.", "bare_work_function_eV": 5.86}, "fit": "5 cells of Pt(111) on 3 of In(110), with [1-21] along [001], in 33.1 Å² and 45 atoms; the film is strained by +0.8% and −2.1% in the plane and +1.0% along its normal", "values": {"work_of_separation_J_per_m2": 3.16, "shortest_distance_across_A": 2.63, "contact_potential_eV": 1.72}, "standard_errors": {}, "definitions": {"work_of_separation_J_per_m2": "The energy to part the interface into two relaxed slabs, with the film still strained.", "shortest_distance_across_A": "The shortest distance between an atom of the substrate and one of the film.", "contact_potential_eV": "The film's work function less the substrate's, on the bare faces that join."}, "search": ["the learned potential PET-MAD, with D3's dispersion, relaxed 32 placings, and has a work of separation of 3.03 J/m² for this one"], "other_endings": [], "bonding": "shortest distance across 2.63 Å (Pt–In, the film's atom first); contacts within 1.17 times their covalent radii and 0.7 Å of both atoms' shortest: Pt–In 27.2 per nm² at 2.63–3.06 Å", "structure": {"cell_A": [[-3.354, 3.322, 0.0], [-3.26, -6.645, 0.0], [0.0, 0.0, 36.0]], "symbols": "In In In In In In In In In In In In In In In Pt Pt Pt Pt Pt Pt Pt Pt Pt Pt Pt Pt Pt Pt Pt Pt Pt Pt Pt Pt Pt Pt Pt Pt Pt Pt Pt Pt Pt Pt", "substrate_atoms": 15, "positions_from_the_learned_potential_A": [[-3.29, -3.32, 6.54], [-1.64, -1.67, 8.88], [-3.29, -3.32, 11.21], [-1.67, -1.61, 13.57], [-3.24, -3.43, 15.7], [-3.32, -0.0, 6.54], [-1.68, 1.66, 8.88], [-3.32, 0.0, 11.21], [-1.65, 1.61, 13.5], [-3.41, 0.12, 15.77], [-3.35, 3.32, 6.54], [-4.97, -1.67, 8.88], [-6.61, -3.32, 11.21], [-4.91, -1.66, 13.48], [-6.42, -3.33, 15.72], [-4.09, -1.23, 29.46], [-3.66, 0.31, 27.15], [-4.52, -2.79, 24.88], [-4.08, -1.25, 22.61], [-3.64, 0.29, 20.32], [-2.48, -0.85, 18.03], [-6.07, -3.23, 29.46], [-5.64, -1.68, 27.15], [-3.23, 1.86, 24.88], [-6.05, -3.25, 22.61], [-5.61, -1.7, 20.31], [-4.51, -2.8, 17.95], [-3.4, -3.89, 29.46], [-2.97, -2.35, 27.15], [-3.83, -5.45, 24.88], [-3.39, -3.91, 22.61], [-2.95, -2.38, 20.32], [-1.8, -3.48, 17.96], [-1.43, -1.9, 29.46], [-1.0, -0.35, 27.15], [-1.85, -3.46, 24.88], [-1.41, -1.92, 22.61], [-0.96, -0.37, 20.32], [-3.2, 1.82, 17.96], [-2.12, 0.76, 29.46], [-4.95, -4.34, 27.15], [-2.54, -0.8, 24.88], [-2.1, 0.74, 22.61], [-4.92, -4.36, 20.31], [-3.81, -5.44, 17.96]], "relaxed_positions_A": [[-3.29, -3.32, 6.54], [-1.64, -1.67, 8.88], [-3.29, -3.32, 11.21], [-1.7, -1.6, 13.66], [-3.26, -3.47, 15.83], [-3.32, -0.0, 6.54], [-1.68, 1.66, 8.88], [-3.32, 0.0, 11.21], [-1.67, 1.61, 13.57], [-3.42, 0.1, 15.89], [-3.35, 3.32, 6.54], [-4.97, -1.67, 8.88], [-6.61, -3.32, 11.21], [-4.93, -1.66, 13.55], [-6.43, -3.35, 15.84], [-4.09, -1.17, 29.53], [-3.65, 0.38, 27.22], [-4.51, -2.73, 24.95], [-4.07, -1.23, 22.7], [-3.63, 0.28, 20.43], [-2.5, -0.87, 18.16], [-6.06, -3.16, 29.53], [-5.63, -1.62, 27.22], [-3.22, 1.92, 24.95], [-6.04, -3.22, 22.69], [-5.59, -1.72, 20.41], [-4.52, -2.82, 18.07], [-3.4, -3.83, 29.53], [-2.96, -2.28, 27.22], [-3.82, -5.39, 24.95], [-3.38, -3.88, 22.69], [-2.95, -2.39, 20.42], [-1.81, -3.5, 18.08], [-1.42, -1.83, 29.53], [-0.99, -0.29, 27.22], [-1.84, -3.39, 24.95], [-1.41, -1.89, 22.69], [-0.96, -0.38, 20.43], [-3.21, 1.8, 18.08], [-2.11, 0.82, 29.53], [-4.94, -4.28, 27.22], [-2.53, -0.74, 24.95], [-2.09, 0.77, 22.7], [-4.91, -4.38, 20.42], [-3.82, -5.46, 18.08]], "largest_force_eV_per_A": 0.019}, "notes_on_the_results": {"warnings": ["The calculated cell of In differs in shape from its measured one by over 5%, so the fit and the strains may not be the real crystal's."]}, "run_times": ["structure search with the learned potential PET-MAD and D3 (45 atoms): 135 s on 16 vCPUs (Intel Xeon).", "r²SCAN+rVV10 relaxation of a slab in our DFT code, 3 runs (15 to 45 atoms): 32 to 119 s each on 16 vCPUs (AMD EPYC).", "r²SCAN+rVV10 single point of a slab in our DFT code, 3 runs (15 to 45 atoms): 21 to 156 s each on 16 vCPUs (AMD EPYC)."]}